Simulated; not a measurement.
{"formula": "La2FeIr2", "space_group": "Immm", "property": "Mössbauer parameters", "of": {"nucleus": "193Ir"}, "method": {"name": "r²SCAN", "program": "dft", "known_error": "These runs use the DFT code's usual PAW data, as the ground state did."}, "notes": ["The hyperfine field rests on the calculated magnetic order, leaves out its orbital and dipolar parts, which can be as large, and isn't given as a value. It has hardly been tested at this nucleus, and may be several times off.", "Spin–orbit coupling is left out, which can move the gradients at and beside Ir. In our tests it moved some heavy elements' by next to nothing, and Bi's in Bi₂Se₃ by over half.", "The gradients are those of the magnetic state, whose order, uneven filling of the orbitals or slight distortion can give a site a gradient or an asymmetry that the structure's symmetry forbids.", "Where the asymmetry is near 1, the signs and Vzz's axis say little.", "The remaining notes are on the crystal's structure and ground state.", "r²SCAN puts the magnetic metals Cr, Fe and Co too low in energy beside many of their compounds, so one that has been made can seem unstable, most of all where that element is among its competing phases.", "r²SCAN can give a metal moments that are too large, or that the real one lacks, and can choose the wrong order."], "structure": {"cell": {"a": 4.164, "b": 5.902, "c": 8.898}, "sites": [["La", "4i", 0, 0, 0.3039], ["Fe", "2b", 0, 0.5, 0.5], ["Ir", "4g", 0, 0.2464, 0]], "relaxed_in": "r²SCAN", "starting_structure": "a calculated one from the Alexandria database"}, "values": {"sites": {"Ir": {"isomer_shift_mm_per_s": 1.9, "quadrupole_splitting_mm_per_s": 4.92, "Vzz_1e21_V_per_m2": 28.8, "asymmetry": 0.82, "Vzz_axis": "along c", "contact_hyperfine_field_T": null}}}, "ground_state": {"method": "r²SCAN", "program": "dft", "energy_above_hull_meV_per_atom": 63, "magnetic_order": "antiferromagnetic"}, "notes_on_the_results": {"notes": ["The parameters are for atoms at rest. Velocities are for the γ ray of 73 keV. The splitting has the sign of eQVzz, for the ground level's tabulated quadrupole moment Q of +751 mb (Stone, IAEA, INDC(NDS)-0833, 2021).", "At Ir the calculation gives a contact hyperfine field of size 3.5 T.", "By Löwdin's projections in the DFT code, Ir's d orbitals hold 8.11 electrons, and dxy + dx²−y² − (dxz + dyz)/2 − dz² is −0.11, with z along the axis of Vzz. These counts move charge from anions to cations, so they compare only between sites with like neighbours, and to about 0.03 electron. A positive imbalance makes Vzz more positive, but uneven p orbitals, which aren't counted, often outweigh it.", "The isomer shift is against Ir metal, from the density at the nucleus by a straight line that is fitted to the measured shifts of 7 sites. So few sites make the known error itself unsure, and five of them are complex ions, which we calculated in salts of our own choice."]}, "run_times": {"this_property": ["r²SCAN single point with electric field gradients (10 atoms, 1,960 k-points, spin-polarised): 5.3 min on 16 vCPUs (Intel Xeon).", "r²SCAN single point with electric field gradients on a coarser k-mesh as a check (10 atoms, 968 k-points, spin-polarised): 2.0 min on 16 vCPUs (Intel Xeon).", "r²SCAN single point (10 atoms, 432 k-points, spin-polarised): 70 s on 16 vCPUs (AMD EPYC).", "Together these used 2.3 vCPU-hours."]}}